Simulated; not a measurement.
{"material": "amorphous Si₅₉P₂₇Al₁₄ oxide", "nominal_atomic_percent": {"Al": 4.57, "O": 67.37, "P": 8.81, "Si": 19.25}, "how_its_cells_were_made": "The learned potential PET-MAD-S 1.6 cooled 6 melts of about 102 atoms (starting temperature 4300 to 4500 K) at 95 to 99 K/ps, with its pressure corrected to DFT's, to 45% of their starting temperature, and then to 300 K in a few ps. VASP, in r²SCAN+rVV10 without spin, then relaxed each glass's atoms and volume at 0 K. Springs kept the hot anions from pairing. So fast a quench leaves more disorder than a real glass has, and the composition may really crystallise or unmix.", "cell": "Number 5 of 6. One cell's values scatter about the glass's.", "atoms_in_the_cell": {"Al": 5, "O": 68, "P": 9, "Si": 19}, "structure": {"method": "A learned potential's quench, last relaxed in r²SCAN+rVV10 by our DFT code.", "cubic_cell_side_angstrom": 11.226, "positions_angstrom": {"Al": [[0.94, 8.03, 7.49], [2.8, 5.31, 10.48], [9.37, 10.99, 11.2], [2.89, 9.9, 1.19], [0.49, 1.25, 3.82]], "O": [[7.68, 3.07, 0.96], [4.43, 1.48, 5.53], [8.54, 2.48, 5.9], [9.73, 4.74, 5.53], [1.95, 6.69, 2.71], [8.63, 8.0, 1.65], [3.04, 8.56, 0.04], [4.83, 8.43, 5.84], [1.85, 11.17, 0.38], [3.88, 1.92, 1.57], [4.01, 6.53, 10.15], [10.79, 10.09, 0.54], [3.27, 6.77, 4.91], [5.84, 0.18, 9.75], [2.74, 10.74, 5.53], [10.99, 5.53, 9.24], [2.1, 4.55, 9.05], [0.73, 5.55, 4.51], [3.72, 8.56, 2.79], [10.77, 2.52, 4.47], [5.37, 6.73, 3.27], [1.43, 9.75, 2.18], [2.65, 7.64, 7.39], [10.28, 6.98, 11.17], [5.47, 2.62, 11.04], [7.54, 8.85, 6.27], [4.47, 10.72, 1.07], [0.26, 10.98, 4.65], [8.37, 10.72, 9.8], [8.61, 9.59, 3.78], [1.41, 6.24, 10.99], [8.31, 10.61, 1.31], [1.58, 8.65, 4.56], [7.59, 2.08, 9.99], [0.72, 4.53, 2.15], [0.48, 7.89, 9.27], [10.05, 1.32, 7.8], [6.41, 10.56, 5.11], [0.15, 0.77, 2.11], [10.26, 1.16, 10.52], [2.15, 1.7, 4.09], [5.8, 4.92, 4.89], [11.15, 6.87, 6.67], [6.9, 4.56, 10.25], [3.37, 1.88, 7.89], [4.75, 6.1, 7.0], [5.22, 7.6, 0.79], [0.73, 9.6, 6.87], [5.48, 10.07, 7.63], [7.45, 0.92, 7.72], [0.01, 3.16, 9.17], [8.87, 5.33, 1.41], [6.53, 4.75, 2.54], [10.74, 6.72, 2.63], [3.51, 3.93, 6.01], [6.42, 9.11, 2.51], [5.07, 8.77, 9.82], [5.54, 3.42, 7.11], [7.75, 6.38, 4.07], [6.2, 1.06, 2.21], [8.63, 3.52, 3.42], [3.47, 4.07, 0.31], [8.97, 11.11, 5.86], [3.4, 10.76, 9.16], [4.07, 0.14, 3.33], [1.17, 0.89, 8.91], [0.58, 4.43, 7.07], [3.18, 1.91, 10.39]], "P": [[4.3, 7.86, 10.8], [3.99, 2.65, 0.22], [6.47, 5.75, 3.76], [0.21, 6.74, 10.2], [0.65, 4.39, 8.59], [0.72, 5.74, 2.95], [4.83, 0.61, 2.08], [0.67, 10.8, 1.31], [6.96, 3.22, 10.81]], "Si": [[8.03, 9.4, 2.28], [6.0, 9.44, 6.25], [3.29, 0.75, 4.65], [3.81, 7.28, 6.36], [7.34, 0.6, 9.3], [11.1, 5.49, 5.91], [1.25, 10.03, 5.42], [2.74, 1.0, 9.08], [8.77, 1.17, 6.81], [8.01, 4.17, 2.12], [4.18, 2.56, 6.68], [5.24, 8.07, 2.37], [2.61, 7.73, 3.79], [10.92, 1.51, 9.14], [9.6, 6.76, 1.47], [4.93, 10.26, 9.09], [8.0, 10.03, 5.19], [9.44, 3.29, 4.82], [4.95, 4.7, 6.26]]}}, "density": {"method": "The volume that VASP's r²SCAN+rVV10 gave after the learned potential's quench.", "known_error": "It was 4% from the measured density (root mean square) in 45 oxide glasses and dense films.", "g_per_cm3": 2.39}, "thermal_conductivity": {"method": "Calculated by the harmonic theory of Allen and Feldman, in r²SCAN+rVV10 without spin, by our plane-wave PAW DFT code. That relaxed the cell's atoms again at its volume, to 0.003 eV/Å, and found its force constants by perturbation theory, at 500 eV and Γ. They were interpolated to 4×4×4 wavevectors, with the long-ranged forces of the Born charges. A mode's diffusivity sums its couplings to the others by the heat flux, and we gave that sum's delta function a Gaussian's standard deviation of 1.5 meV, which is four spacings of the lower half of the modes. The modes have Bose–Einstein statistics, and the structure is frozen at every temperature. Anharmonicity, the long free paths of sound waves, any electrons' heat and a film's interfaces are left out.", "known_error": "It usually reads low, and it failed its check on films. For about 55 bulk oxide glasses at room temperature, it gave a median 0.8 of the measured value, and 0.65 to 1.1 for eight in ten. About a quarter of those were measured as diffusivities, which we multiplied by our own heat capacities. For 19 oxide and nitride films the median was 0.8 too, but that range was 0.5 to 1.6, and it predicted the changes between one laboratory's films no better than assuming none. In–Zn and In–Ga–Zn oxides read 0.45 to 0.75, and no oxide of Hf or Zr could be checked. Other temperatures are nearly unchecked, and the cold values can be much lower still, as Si₃N₄'s was at 100 K.", "at_300_k_w_per_m_k": 0.866, "along_x_y_and_z_at_300_k_w_per_m_k": [0.787, 0.893, 0.918], "by_temperature_w_per_m_k": {"100 K": 0.437, "150 K": 0.601, "200 K": 0.717, "250 K": 0.802, "300 K": 0.866, "400 K": 0.954, "500 K": 1.01, "600 K": 1.05}}, "dielectric_response": {"method": "Perturbation theory in r²SCAN+rVV10 by our DFT code, on a shifted 2×2×2 mesh, with the ions' part from the harmonic modes at Γ. One soft mode can dominate that part in a cell.", "known_error": "These weren't themselves checked against measurements. In 356 oxide cells both constants were a median 2% above those of a method in VASP, whose static constant erred by about 25% against measured oxides. That one was 1.6 to 1.8 times too high for five of nine films with much La or Zr, and only 0.4 to 0.6 of the four highest measured constants, those of Nb₂O₅, SrTa₂O₆, LaLuO₃ and a bismuth borate.", "electronic_dielectric_constant": 2.24, "static_dielectric_constant": 4.35, "mean_born_charges_e": {"Al": 2.72, "O": -1.56, "P": 3.46, "Si": 3.23}}, "run_times": ["r²SCAN+rVV10 relaxation, perturbation theory with a field and Allen–Feldman sums in our DFT code (101 atoms): 432 s on 16 vCPUs (AMD EPYC)."]}